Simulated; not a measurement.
{"formula": "SrMgIn2Ga", "space_group": "I-4m2", "property": "relaxed structure and formation energy", "method": {"name": "r²SCAN", "program": "dft", "known_error": "On alloys and other crystals with few anions or none in our tests, it missed measured formation enthalpies by 0.05 eV per atom and volumes by 1.5% on average. Its competing phases and elements may have used any of our builds. Put on one zero, their energies agreed within 0.13 meV per atom in nine of ten, but about one magnetic run in fifty ended in another state."}, "notes": ["A learned potential took the relaxation's first steps, and DFT finished it. No distortion of lower symmetry was looked for, except any that an order of spins or orbitals brings, so the crystal may be unstable against one.", "The hull is built from a list of measured and predicted phases of these elements, in the same method. Most of those were relaxed by a learned potential and then loosely by DFT, which in a few left the potential's cell as it was.", "The states at the Fermi level are averaged over about 0.1 eV.", "Our list of phases has no other structure of this formula, so none was compared."], "values": {"formation_energy_eV_per_atom": -0.4, "energy_above_hull_meV_per_atom": 49, "cohesive_energy_eV_per_atom": 2.63, "band_gap_eV": 0.0, "states_at_fermi_level_per_eV_per_atom": 0.24, "unenhanced_sommerfeld_coefficient_mJ_per_K2_per_mol_of_atoms": 0.56, "density_g_per_cm3": 5.22, "volume_Å3_per_atom": 26.18, "magnetic_order": "none", "dimensions_of_bonding": 3, "is_polar": false, "nearest_neighbours_Å": {"In–Ga": 2.85, "Mg–In": 2.85, "Sr–In": 3.54}, "neighbours": {"Sr": "8 In at 3.54 Å, 4 Mg at 3.86 Å and 4 Ga at 3.86 Å", "Mg": "4 In at 2.85 Å, 4 Ga at 3.25 Å and 4 Sr at 3.86 Å [distorted cuboctahedron]", "In": "2 Mg at 2.85 Å, 2 Ga at 2.85 Å, 1 In at 2.85 Å and 4 Sr at 3.54 Å", "Ga": "4 In at 2.85 Å, 4 Mg at 3.25 Å and 4 Sr at 3.86 Å [distorted cuboctahedron]"}, "lowest_mixture_of_other_formulas": [{"formula": "SrMgIn3", "space_group": "I-4m2", "share_of_atoms": 0.667, "formation_energy_eV_per_atom": -0.444, "structure_is_from": "the Materials Project"}, {"formula": "SrMgGa3", "space_group": "I-4m2", "share_of_atoms": 0.333, "formation_energy_eV_per_atom": -0.46, "structure_is_by_analogy": true}], "energy_above_that_mixture_meV_per_atom": 49}, "structure": {"cell": {"a": 4.59, "c": 12.422}, "sites": [["Sr", "2a", 0, 0, 0], ["Mg", "2c", 0, 0.5, 0.25], ["In", "4e", 0, 0, 0.3854], ["Ga", "2d", 0, 0.5, 0.75]], "relaxed_in": "r²SCAN", "before_relaxation": {"source": "a calculated one from the Alexandria database", "space_group": "I-4m2", "cell": {"a": 4.642, "c": 12.472}, "sites": [["Sr", "2a", 0, 0, 0], ["Mg", "2c", 0, 0.5, 0.25], ["In", "4e", 0, 0, 0.3858], ["Ga", "2d", 0, 0.5, 0.75]]}}, "notes_on_the_results": {"notes": ["The formation energy is relative to fcc Sr (ferromagnetic in r²SCAN, unlike the real metal; the moments lower that metal by about 8 meV per Sr atom), hcp Mg, tetragonal In and α-Ga.", "No moments survive from a start with parallel spins."]}, "run_times": {"relaxation_and_ground_state": ["The learned potential PET-MAD, first guess at the structure, which DFT may not use (5 atoms): 11 s on 4 vCPUs (AMD EPYC).", "r²SCAN single point, 4 runs (5 atoms): from 7 s (243 k-points, light settings) to 15 s (800 k-points) on 4 vCPUs (AMD EPYC), summing to 43 s.", "r²SCAN relaxation (5 atoms, 288 k-points, 6 steps): 19 s on 4 vCPUs (AMD EPYC).", "r²SCAN single point with band energies (5 atoms, 400 k-points, bands at 153 k-points): 25 s on 4 vCPUs (AMD EPYC).", "Together these used 6.5 vCPU-minutes."]}}